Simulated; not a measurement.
{"material": "amorphous W₆₁Ni₃₉", "nominal_atomic_percent": {"Ni": 39.0, "W": 61.0}, "how_its_cells_were_made": "The learned potential PET-MAD-S 1.6 cooled 6 melts of about 100 atoms (starting temperature 2500 to 2700 K) at 20 to 21 K/ps, with its pressure corrected to DFT's, to 45% of their starting temperature, and then to 300 K in a few ps. VASP, in r²SCAN at one k-point, without spin, then relaxed each glass's atoms and volume at 0 K. So fast a quench leaves more disorder than a real glass has, and the composition may really crystallise or unmix.", "cell": "Number 6 of 6. One cell's values scatter about the glass's.", "atoms_in_the_cell": {"Ni": 39, "W": 61}, "structure": {"method": "A learned potential's quench, relaxed in r²SCAN by VASP.", "cubic_cell_side_angstrom": 11.169, "positions_angstrom": {"Ni": [[6.54, 4.11, 8.37], [7.85, 5.73, 2.88], [5.09, 8.56, 1.44], [7.04, 8.03, 2.9], [0.93, 6.77, 7.96], [7.96, 6.65, 8.96], [3.12, 6.17, 7.28], [10.35, 5.39, 3.27], [8.76, 9.6, 3.5], [2.36, 2.48, 3.9], [6.42, 4.42, 4.23], [1.52, 4.47, 8.23], [1.74, 10.93, 8.49], [10.63, 11.12, 4.49], [1.6, 9.94, 4.39], [10.69, 8.61, 4.85], [5.97, 6.71, 4.76], [8.62, 4.47, 9.72], [7.8, 0.68, 7.5], [9.77, 9.07, 0.04], [7.09, 2.74, 10.22], [2.02, 3.44, 10.32], [0.08, 3.51, 6.6], [6.07, 0.4, 5.67], [1.9, 3.13, 1.58], [10.99, 4.29, 10.04], [7.35, 7.92, 6.93], [8.85, 2.71, 0.49], [1.55, 4.75, 3.41], [0.78, 8.06, 0.67], [9.19, 1.96, 9.4], [9.09, 0.19, 11.01], [4.36, 6.83, 10.65], [10.71, 3.38, 1.89], [4.61, 7.95, 6.3], [6.01, 2.09, 3.61], [0.23, 10.14, 6.68], [8.77, 3.26, 7.62], [3.36, 0.25, 3.96]], "W": [[8.74, 7.14, 4.79], [0.69, 5.48, 1.09], [0.48, 2.04, 8.52], [1.19, 0.86, 2.55], [10.99, 2.59, 4.19], [4.16, 11.07, 9.11], [7.45, 5.51, 6.61], [4.88, 4.59, 6.37], [4.01, 8.68, 3.93], [1.86, 8.24, 6.09], [4.78, 2.4, 10.56], [2.99, 6.97, 1.62], [6.54, 9.17, 5.01], [1.53, 1.0, 5.83], [6.91, 0.31, 9.84], [8.13, 0.71, 4.33], [2.94, 9.14, 10.75], [3.73, 4.54, 0.63], [5.96, 9.92, 7.59], [7.04, 1.22, 1.37], [4.09, 1.75, 2.0], [10.02, 5.37, 7.81], [11.02, 9.65, 2.48], [5.62, 10.65, 3.03], [8.84, 9.98, 6.13], [7.48, 7.34, 0.4], [7.56, 9.82, 1.16], [4.29, 2.11, 5.45], [9.9, 7.9, 7.34], [0.34, 6.03, 5.55], [4.06, 4.17, 3.34], [1.15, 7.39, 3.32], [8.23, 9.2, 9.19], [9.7, 0.82, 2.17], [3.3, 8.41, 8.39], [9.67, 7.43, 2.03], [9.94, 1.41, 6.41], [6.3, 3.74, 1.61], [9.29, 4.36, 5.28], [3.65, 10.57, 6.45], [5.54, 6.73, 8.28], [11.12, 2.0, 11.13], [5.72, 8.84, 10.09], [1.96, 6.33, 10.11], [5.49, 6.19, 2.2], [9.12, 5.06, 0.89], [10.21, 6.77, 10.28], [2.65, 9.89, 1.97], [4.89, 10.89, 0.49], [5.59, 1.81, 7.83], [3.24, 6.3, 4.71], [0.48, 8.79, 9.21], [8.45, 3.12, 3.08], [0.54, 10.62, 0.06], [7.21, 2.74, 5.84], [10.11, 10.93, 8.72], [2.5, 1.04, 10.96], [2.34, 4.01, 5.85], [4.02, 4.54, 9.03], [3.01, 2.18, 7.97], [6.31, 5.2, 10.57]]}}, "density": {"method": "The volume that VASP's r²SCAN gave after the learned potential's quench.", "known_error": "Against 31 measured amorphous metals it was 3% high on average, and its root-mean-square error in a change was 9%.", "g_per_cm3": 16.1}, "resistivity": {"method": "Calculated by the Kubo–Greenwood formula, in r²SCAN without spin, by our plane-wave PAW DFT code, at 500 eV on a shifted 3×3×3 mesh. The formula's delta function is broadened to a half-width of 0.1 eV at 1/e of its height. The conductivity is averaged over the axes. The structure is VASP's relaxed one, with no thermal motion, so the temperature enters only by the Fermi function. Spin–orbit coupling, localisation beyond the cell, and a real sample's impurities, voids and surfaces are left out.", "known_error": "It narrowly missed our bar on 93 measured amorphous metals with under 40% of Mn, Fe and Co. It was about 10% low on average, and the root-mean-square error of the logarithm was 26% (32% among films), against 53% for one constant. By a split made afterwards, the 71 that are based on transition metals give 21% against 28%, with 83% of clearly different pairs in the right order, where our bar is 85%. All ten that measure over 300 µΩ cm came out at 0.4 to 0.7 of that. Only one of the 93 held nitrogen, and none was a boride or phosphide of an early transition metal.", "at_300_k_microohm_cm": 125.0, "at_other_broadenings_microohm_cm": {"0.05 eV": 130.0, "0.2 eV": 128.0, "0.4 eV": 127.0}, "notes_on_the_results": {"cautions": ["Among the checked alloys that were calculated at 100 to 200 µΩ cm, one constant did as well as this method (22%), so a small difference from another such alloy may not be real."]}}, "density_of_states": {"method": "Our sums over the same levels, in r²SCAN without spin, by our plane-wave PAW DFT code, each broadened by exp(−x²/s²) with s = 0.15 eV, and counting both spins.", "known_error": "It wasn't checked against measurements. A measured Sommerfeld coefficient is larger than the bare one, by the electrons' coupling to vibrations and spins.", "at_the_fermi_level_per_ev_and_atom": 0.82}, "run_times": ["r²SCAN ground state and Kubo–Greenwood sums in our DFT code (100 atoms): 311 s on 16 vCPUs (AMD EPYC)."]}